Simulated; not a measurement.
{"formula": "Cu15AuZn4", "space_group": "P4/mmm", "property": "plasma frequency and Fermi velocity", "method": {"name": "r²SCAN", "program": "The DFT code and BoltzTraP2 26.3.1", "known_error": "In our tests on 28 metals, its plasma frequencies missed the measured ones by 13% in the median and were mostly too high, most of all in the magnets Fe and FeSn, at 1.7 and 2.6 times the measured."}, "notes": ["BoltzTraP2 interpolated the bands from 9958 irreducible k-points. The sums over the Fermi surface are at 300 K, without spin–orbit coupling. The plasma frequency is Drude's, unscreened. All electrons are taken to have one mean free path λ, which isn't calculated. Correlations that make electrons heavier are left out."], "structure": {"cell": {"a": 3.656, "c": 18.172}, "sites": [["Cu", "1a", 0, 0, 0], ["Cu", "2e", 0, 0.5, 0.5], ["Cu", "2g", 0, 0, 0.2053], ["Cu", "2g", 0, 0, 0.4019], ["Cu", "4i", 0, 0.5, 0.1063], ["Cu", "4i", 0, 0.5, 0.3032], ["Au", "1c", 0.5, 0.5, 0], ["Zn", "2h", 0.5, 0.5, 0.2039], ["Zn", "2h", 0.5, 0.5, 0.4014]], "relaxed_in": "r²SCAN", "starting_structure": "a calculated one from the Alexandria database"}, "values": {"plasma_frequency_eV": 7.59, "rms_fermi_velocity_1e5_m_per_s": 9.83, "resistivity_times_mean_free_path_1e-16_ohm_m2": 8.69, "lowest_plasma_frequency_eV": 7.06, "highest_plasma_frequency_eV": 7.84, "resistivity_times_mean_free_path_along_best_axis_1e-16_ohm_m2": 8.24, "resistivity_times_mean_free_path_along_worst_axis_1e-16_ohm_m2": 9.76}, "ground_state": {"method": "r²SCAN", "program": "dft", "energy_above_hull_meV_per_atom": 5, "magnetic_order": "none"}, "notes_on_the_results": {"notes": ["The plasma frequency is 7.84 eV in the ab plane and 7.06 along c, with a root mean square of 7.59. On their own k-mesh, these sums have 0.28 states per eV and atom at the Fermi level.", "The resistivity times λ is 8.24 × 10⁻¹⁶ Ω m² in the ab plane and 9.76 along c, with a harmonic mean of 8.69."]}, "run_times": {"this_property": ["r²SCAN single point with band energies, 44 runs (20 atoms, 256 k-points): from 29 s (bands at 320 k-points) to 2.4 min (bands at 452 k-points) on 16 vCPUs, summing to 46 min.", "BoltzTraP2, band interpolation and Boltzmann transport, 5 runs (20 atoms): from 13 s (12 bands, 45 irreducible k-points) to 61 s (13 bands, 1,368 irreducible k-points) on 4 vCPUs (AMD EPYC), summing to 2.9 min.", "BoltzTraP2, band interpolation and Boltzmann transport, 2 runs (20 atoms, 13 bands): 81 s (3,672 irreducible k-points) and 8.2 min (9,958 irreducible k-points) on 32 vCPUs.", "Together these used 18 vCPU-hours."]}}